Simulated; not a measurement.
{"series": "Core levels after adsorption of compounds of Al on α-cristobalite SiO₂(101) with 2.4 OSiMe₃ and 2.4 OH per nm²", "what_changes": "the ligands", "about": "These values are gathered from the members' own records, and the series may have further members that aren't given here. A pair of members is compared in the methods that have both. The methods disagree on it if two put it in opposite orders, each by more than any stated margin, and it's otherwise too close to tell if one is within that margin. Signs are counted likewise. A percentage is null where the mean size is within the margin. Agreement between methods doesn't show that they're right.", "quantities": [{"quantity": "Al 2p3/2 binding energy from the clean face's vacuum level, in eV", "methods_and_checks": ["Plane-wave PAW DFT in VASP 6.6.1, as the difference of total energies with and without a core hole, corrected on a surface for the hole's periodic images. Each functional takes the same structure, which r²SCAN+rVV10 in our DFT code relaxed, mostly from a learned potential's proposal. Each element's binding energies are tied to one measured line, so the functionals' agreement on their size shows little, and it's their changes between members that test them. The runs have a frozen core, and on our test molecules r²SCAN's 2p shifts of Al, Si, P and S were on average 6 to 7% larger than all-electron PySCF's, by up to 0.6 eV, and some metals' were off by as large a share or more. A small shift whose initial- and final-state parts nearly cancel can be off by a larger one. A member with unlike atoms of an element gives the sort that its note names. Unless the quantity names an element, that atom can be of another element from one member to the next, as the one that binds comes first. Outside metals each face has its own zero, its vacuum level, so a change of binding energy between faces includes that of their potentials, and spectra wouldn't show it as it stands. Members can differ in their site and coverage, and their own records have the known errors."], "members": [{"member": "AlCl3", "note": "2p3/2 of Al in AlCl3, bonded to 3 Cl, and to O of the surface; its sort is unchecked against measurements", "r²SCAN": 80.33, "HSE06": 80.28, "PBEsol": 80.03}, {"member": "AlMeCl2", "note": "2p3/2 of Al in AlMeCl2, bonded to C and 2 Cl, and to O of the surface; its sort is unchecked against measurements", "r²SCAN": 79.41, "HSE06": 79.36, "PBEsol": 79.18}, {"member": "AlHMe2", "note": "2p3/2 of Al in AlHMe2, bonded to H and 2 C, and to O of the surface; its sort is unchecked against measurements", "r²SCAN": 77.53, "HSE06": 77.46, "PBEsol": 77.43}, {"member": "AlMe2Cl", "note": "2p3/2 of Al in AlMe2Cl, bonded to 2 C and Cl, and to O of the surface; its sort is unchecked against measurements", "r²SCAN": 78.37, "HSE06": 78.3, "PBEsol": 78.21}, {"member": "AlMe3", "note": "2p3/2 of Al in AlMe3, bonded to 3 C, and to O of the surface; its sort is unchecked against measurements", "r²SCAN": 77.24, "HSE06": 77.16, "PBEsol": 77.13}, {"member": "AlMe2(OiPr)", "note": "2p3/2 of Al in AlMe2(OiPr), bonded to O and 2 C, and to O of the surface; its sort is unchecked against measurements", "r²SCAN": 77.56, "HSE06": 77.48, "PBEsol": 77.43}, {"member": "AlEt3", "note": "2p3/2 of Al in AlEt3, bonded to 3 C, and to O of the surface; its sort is unchecked against measurements", "r²SCAN": 76.89, "HSE06": 76.82, "PBEsol": 76.81}], "agreement": {"margin": 0.1, "all methods": {"on_each_member's_sign": {"agree": 7, "disagree": 0}, "on_each_pair's_order": {"agree": 20, "disagree": 0, "too_close_to_tell": 1}}, "HSE06 against r²SCAN": {"on_each_member's_sign": {"agree": 7, "disagree": 0}, "on_each_pair's_order": {"agree": 20, "disagree": 0, "too_close_to_tell": 1}, "mean_difference": -0.0671, "mean_absolute_difference_as_percent_of_the_mean_size": 0.1, "mean_absolute_difference_in_changes_between_members_as_percent_of_their_mean_size": 1.0}, "PBEsol against r²SCAN": {"on_each_member's_sign": {"agree": 7, "disagree": 0}, "on_each_pair's_order": {"agree": 20, "disagree": 0, "too_close_to_tell": 1}, "mean_difference": -0.159, "mean_absolute_difference_as_percent_of_the_mean_size": 0.2, "mean_absolute_difference_in_changes_between_members_as_percent_of_their_mean_size": 6.3}}}, {"quantity": "shift of the named atom's line from the free molecule's, in eV", "methods_and_checks": ["Plane-wave PAW DFT in VASP 6.6.1, as the difference of total energies with and without a core hole, corrected on a surface for the hole's periodic images. Each functional takes the same structure, which r²SCAN+rVV10 in our DFT code relaxed, mostly from a learned potential's proposal. Each element's binding energies are tied to one measured line, so the functionals' agreement on their size shows little, and it's their changes between members that test them. The runs have a frozen core, and on our test molecules r²SCAN's 2p shifts of Al, Si, P and S were on average 6 to 7% larger than all-electron PySCF's, by up to 0.6 eV, and some metals' were off by as large a share or more. A small shift whose initial- and final-state parts nearly cancel can be off by a larger one. A member with unlike atoms of an element gives the sort that its note names. Unless the quantity names an element, that atom can be of another element from one member to the next, as the one that binds comes first. Outside metals each face has its own zero, its vacuum level, so a change of binding energy between faces includes that of their potentials, and spectra wouldn't show it as it stands. Members can differ in their site and coverage, and their own records have the known errors."], "members": [{"member": "AlCl3", "note": "2p3/2 of Al in AlCl3, bonded to 3 Cl, and to O of the surface; counted from free AlCl3's Al bonded to 3 Cl; its sort is unchecked against measurements", "r²SCAN": -2.31, "HSE06": -2.36, "PBEsol": -2.38}, {"member": "AlMeCl2", "note": "2p3/2 of Al in AlMeCl2, bonded to C and 2 Cl, and to O of the surface; counted from free AlMeCl2's Al bonded to C and 2 Cl; its sort is unchecked against measurements", "r²SCAN": -2.13, "HSE06": -2.18, "PBEsol": -2.2}, {"member": "AlHMe2", "note": "2p3/2 of Al in AlHMe2, bonded to H and 2 C, and to O of the surface; counted from free AlHMe2's Al bonded to H and 2 C; its sort is unchecked against measurements", "r²SCAN": -2.27, "HSE06": -2.3, "PBEsol": -2.35}, {"member": "AlMe2Cl", "note": "2p3/2 of Al in AlMe2Cl, bonded to 2 C and Cl, and to O of the surface; counted from free AlMe2Cl's Al bonded to 2 C and Cl; its sort is unchecked against measurements", "r²SCAN": -2.08, "HSE06": -2.13, "PBEsol": -2.16}, {"member": "AlMe3", "note": "2p3/2 of Al in AlMe3, bonded to 3 C, and to O of the surface; counted from free AlMe3's Al bonded to 3 C; its sort is unchecked against measurements", "r²SCAN": -2.1, "HSE06": -2.15, "PBEsol": -2.19}, {"member": "AlMe2(OiPr)", "note": "2p3/2 of Al in AlMe2(OiPr), bonded to O and 2 C, and to O of the surface; counted from free AlMe2(OiPr)'s Al bonded to O and 2 C; its sort is unchecked against measurements", "r²SCAN": -1.88, "HSE06": -1.94, "PBEsol": -1.95}, {"member": "AlEt3", "note": "2p3/2 of Al in AlEt3, bonded to 3 C, and to O of the surface; counted from free AlEt3's Al bonded to 3 C; its sort is unchecked against measurements", "r²SCAN": -2.01, "HSE06": -2.06, "PBEsol": -2.07}], "agreement": {"margin": 0.1, "all methods": {"on_each_member's_sign": {"agree": 7, "disagree": 0}, "on_each_pair's_order": {"agree": 15, "disagree": 0, "too_close_to_tell": 6}}, "HSE06 against r²SCAN": {"on_each_member's_sign": {"agree": 7, "disagree": 0}, "on_each_pair's_order": {"agree": 15, "disagree": 0, "too_close_to_tell": 6}, "mean_difference": -0.0486, "mean_absolute_difference_as_percent_of_the_mean_size": 2.3, "mean_absolute_difference_in_changes_between_members_as_percent_of_their_mean_size": 4.8}, "PBEsol against r²SCAN": {"on_each_member's_sign": {"agree": 7, "disagree": 0}, "on_each_pair's_order": {"agree": 15, "disagree": 0, "too_close_to_tell": 6}, "mean_difference": -0.0743, "mean_absolute_difference_as_percent_of_the_mean_size": 3.5, "mean_absolute_difference_in_changes_between_members_as_percent_of_their_mean_size": 6.5}}}, {"quantity": "Cl 2p3/2 binding energy from the clean face's vacuum level, in eV", "methods_and_checks": ["Plane-wave PAW DFT in VASP 6.6.1, as the difference of total energies with and without a core hole, corrected on a surface for the hole's periodic images. Each functional takes the same structure, which r²SCAN+rVV10 in our DFT code relaxed, mostly from a learned potential's proposal. Each element's binding energies are tied to one measured line, so the functionals' agreement on their size shows little, and it's their changes between members that test them. The runs have a frozen core, and on our test molecules r²SCAN's 2p shifts of Al, Si, P and S were on average 6 to 7% larger than all-electron PySCF's, by up to 0.6 eV, and some metals' were off by as large a share or more. A small shift whose initial- and final-state parts nearly cancel can be off by a larger one. A member with unlike atoms of an element gives the sort that its note names. Unless the quantity names an element, that atom can be of another element from one member to the next, as the one that binds comes first. Outside metals each face has its own zero, its vacuum level, so a change of binding energy between faces includes that of their potentials, and spectra wouldn't show it as it stands. Members can differ in their site and coverage, and their own records have the known errors."], "members": [{"member": "AlCl3", "note": "2p3/2 of Cl in AlCl3, bonded to Al; its sort is unchecked against measurements", "r²SCAN": 204.16, "HSE06": 204.13, "PBEsol": 204.14}, {"member": "AlMeCl2", "note": "2p3/2 of Cl in AlMeCl2, bonded to Al; its sort is unchecked against measurements", "r²SCAN": 203.64, "HSE06": 203.59, "PBEsol": 203.61}, {"member": "AlMe2Cl", "note": "2p3/2 of Cl in AlMe2Cl, bonded to Al; its sort is unchecked against measurements", "r²SCAN": 203.25, "HSE06": 203.19, "PBEsol": 203.23}], "agreement": {"margin": 0.1, "all methods": {"on_each_member's_sign": {"agree": 3, "disagree": 0}, "on_each_pair's_order": {"agree": 3, "disagree": 0}}, "HSE06 against r²SCAN": {"on_each_member's_sign": {"agree": 3, "disagree": 0}, "on_each_pair's_order": {"agree": 3, "disagree": 0}, "mean_difference": -0.0467, "mean_absolute_difference_as_percent_of_the_mean_size": 0.0, "mean_absolute_difference_in_changes_between_members_as_percent_of_their_mean_size": 3.3}, "PBEsol against r²SCAN": {"on_each_member's_sign": {"agree": 3, "disagree": 0}, "on_each_pair's_order": {"agree": 3, "disagree": 0}, "mean_difference": -0.0233, "mean_absolute_difference_as_percent_of_the_mean_size": 0.0, "mean_absolute_difference_in_changes_between_members_as_percent_of_their_mean_size": 1.1}}}, {"quantity": "shift from the substrate's own line, of a surface atom that the species has changed, in eV", "methods_and_checks": ["Plane-wave PAW DFT in VASP 6.6.1, as the difference of total energies with and without a core hole, corrected on a surface for the hole's periodic images. Each functional takes the same structure, which r²SCAN+rVV10 in our DFT code relaxed, mostly from a learned potential's proposal. Each element's binding energies are tied to one measured line, so the functionals' agreement on their size shows little, and it's their changes between members that test them. The runs have a frozen core, and on our test molecules r²SCAN's 2p shifts of Al, Si, P and S were on average 6 to 7% larger than all-electron PySCF's, by up to 0.6 eV, and some metals' were off by as large a share or more. A small shift whose initial- and final-state parts nearly cancel can be off by a larger one. A member with unlike atoms of an element gives the sort that its note names. Unless the quantity names an element, that atom can be of another element from one member to the next, as the one that binds comes first. Outside metals each face has its own zero, its vacuum level, so a change of binding energy between faces includes that of their potentials, and spectra wouldn't show it as it stands. Members can differ in their site and coverage, and their own records have the known errors."], "members": [{"member": "AlCl3", "note": "1s of surface O bonded to H and Si, and to Al of the species; its sort is unchecked against measurements", "r²SCAN": 2.43, "HSE06": 2.44, "PBEsol": 2.29}, {"member": "AlMeCl2", "note": "1s of surface O bonded to H and Si, and to Al of the species; its sort is unchecked against measurements", "r²SCAN": 2.21, "HSE06": 2.21, "PBEsol": 2.09}, {"member": "AlHMe2", "note": "1s of surface O bonded to H and Si, and to Al of the species; its sort is unchecked against measurements", "r²SCAN": 1.75, "HSE06": 1.73, "PBEsol": 1.64}, {"member": "AlMe2Cl", "note": "1s of surface O bonded to H and Si, and to Al of the species; its sort is unchecked against measurements", "r²SCAN": 1.92, "HSE06": 1.92, "PBEsol": 1.81}, {"member": "AlMe3", "note": "1s of surface O bonded to H and Si, and to Al of the species; its sort is unchecked against measurements", "r²SCAN": 1.62, "HSE06": 1.61, "PBEsol": 1.51}, {"member": "AlMe2(OiPr)", "note": "1s of surface O bonded to H and Si, and to Al of the species; its sort is unchecked against measurements", "r²SCAN": 1.61, "HSE06": 1.6, "PBEsol": 1.49}, {"member": "AlEt3", "note": "1s of surface O bonded to H and Si, and to Al of the species; its sort is unchecked against measurements", "r²SCAN": 1.59, "HSE06": 1.57, "PBEsol": 1.48}], "agreement": {"margin": 0.1, "all methods": {"on_each_member's_sign": {"agree": 7, "disagree": 0}, "on_each_pair's_order": {"agree": 18, "disagree": 0, "too_close_to_tell": 3}}, "HSE06 against r²SCAN": {"on_each_member's_sign": {"agree": 7, "disagree": 0}, "on_each_pair's_order": {"agree": 18, "disagree": 0, "too_close_to_tell": 3}, "mean_difference": -0.00714, "mean_absolute_difference_as_percent_of_the_mean_size": 0.5, "mean_absolute_difference_in_changes_between_members_as_percent_of_their_mean_size": 3.5}, "PBEsol against r²SCAN": {"on_each_member's_sign": {"agree": 7, "disagree": 0}, "on_each_pair's_order": {"agree": 18, "disagree": 0, "too_close_to_tell": 3}, "mean_difference": -0.117, "mean_absolute_difference_as_percent_of_the_mean_size": 6.2, "mean_absolute_difference_in_changes_between_members_as_percent_of_their_mean_size": 3.0}}}, {"quantity": "C 1s binding energy from the clean face's vacuum level, in eV", "methods_and_checks": ["Plane-wave PAW DFT in VASP 6.6.1, as the difference of total energies with and without a core hole, corrected on a surface for the hole's periodic images. Each functional takes the same structure, which r²SCAN+rVV10 in our DFT code relaxed, mostly from a learned potential's proposal. Each element's binding energies are tied to one measured line, so the functionals' agreement on their size shows little, and it's their changes between members that test them. The runs have a frozen core, and on our test molecules r²SCAN's 2p shifts of Al, Si, P and S were on average 6 to 7% larger than all-electron PySCF's, by up to 0.6 eV, and some metals' were off by as large a share or more. A small shift whose initial- and final-state parts nearly cancel can be off by a larger one. A member with unlike atoms of an element gives the sort that its note names. Unless the quantity names an element, that atom can be of another element from one member to the next, as the one that binds comes first. Outside metals each face has its own zero, its vacuum level, so a change of binding energy between faces includes that of their potentials, and spectra wouldn't show it as it stands. Members can differ in their site and coverage, and their own records have the known errors."], "members": [{"member": "AlMeCl2", "note": "1s of C in AlMeCl2, bonded to 3 H and Al; its sort is unchecked against measurements", "r²SCAN": 288.32, "HSE06": 288.36, "PBEsol": 288.38}, {"member": "AlHMe2", "note": "1s of C in AlHMe2, bonded to 3 H and Al; its sort is unchecked against measurements", "r²SCAN": 287.83, "HSE06": 287.84, "PBEsol": 287.89}, {"member": "AlMe2Cl", "note": "1s of C in AlMe2Cl, bonded to 3 H and Al; its sort is unchecked against measurements", "r²SCAN": 288.03, "HSE06": 288.06, "PBEsol": 288.09}, {"member": "AlMe3", "note": "1s of C in AlMe3, bonded to 3 H and Al; its sort is unchecked against measurements", "r²SCAN": 287.68, "HSE06": 287.7, "PBEsol": 287.74}, {"member": "AlMe2(OiPr)", "note": "1s of C in AlMe2(OiPr), bonded to 3 H and Al; its sort is unchecked against measurements", "r²SCAN": 287.49, "HSE06": 287.49, "PBEsol": 287.52}, {"member": "AlEt3", "note": "1s of C in AlEt3, bonded to 2 H, C and Al; the mean of 2 at 287.52 and 1 at 287.89 in r²SCAN; its sort is unchecked against measurements", "r²SCAN": 287.64, "HSE06": 287.66, "PBEsol": 287.74}], "agreement": {"margin": 0.1, "all methods": {"on_each_member's_sign": {"agree": 6, "disagree": 0}, "on_each_pair's_order": {"agree": 14, "disagree": 0, "too_close_to_tell": 1}}, "HSE06 against r²SCAN": {"on_each_member's_sign": {"agree": 6, "disagree": 0}, "on_each_pair's_order": {"agree": 14, "disagree": 0, "too_close_to_tell": 1}, "mean_difference": 0.02, "mean_absolute_difference_as_percent_of_the_mean_size": 0.0, "mean_absolute_difference_in_changes_between_members_as_percent_of_their_mean_size": 4.8}, "PBEsol against r²SCAN": {"on_each_member's_sign": {"agree": 6, "disagree": 0}, "on_each_pair's_order": {"agree": 14, "disagree": 0, "too_close_to_tell": 1}, "mean_difference": 0.0617, "mean_absolute_difference_as_percent_of_the_mean_size": 0.0, "mean_absolute_difference_in_changes_between_members_as_percent_of_their_mean_size": 6.4}}}]}